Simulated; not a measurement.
{"material": "amorphous SiO₂/largely crystalline HfO₂ with an oxide layer of 75% Ca and 25% Zr", "family": "dipole layers between amorphous silica and largely crystalline hafnia", "design": {"dopant": "Ca", "codopant": "Zr", "share": 25}, "added_cations_1e14_per_cm2": {"Ca": 5.44, "Zr": 1.81}, "method": "Learned potentials made this structure. NEP89 quenched the two films, and PET-MAD relaxed them, and then, with every mass set to 25 u, melted the middle of the stack at 5000 K, held it at 3200 K for 4.5 ps, cooled it to 1400 K in 9 ps and then to 100 K, and relaxed it. r²SCAN at 500 eV (PAW, Γ point, dipole correction) then relaxed it for up to 12 steps, towards 0.12 eV/Å. Atoms tagged 0 stayed where the potentials put them, and those tagged 2 moved as one body. The undoped stacks' and crystalline oxides' values were calculated beforehand in the DFT code, with the same PAW files. A threshold shift is the vacuum step of a blank, which is the same stack with a layer of HfO₂, less this stack's.", "check_against_measurements": "This method missed its check: for six elements, differences between mean shifts were 0.32 V off, where 0.25 was allowed and predicting no change gives 0.44. That supports a large change's direction, and not its size. The other quantities are unchecked. No measured shift was compared for Ca. No measured shift was compared for Zr.", "limits": "There is no silicon channel, gate metal or fixed charge, and the layer was put at the interface by hand. The potentials have no explicit long-range electrostatics. PET-MAD's energies favour large dipoles more than r²SCAN's do, so it probably exaggerates differences between layers. The slab's free faces can set its gap. The melt's height is fixed by an assumed volume for each oxide, which the added thickness mostly repeats.", "note": "This is one small glass. Its step scatters from glass to glass by 0.6 to 1.2 V, depending on the layer, so only the mean of many is a prediction. A state's shares are as the DFT code divides it among the atoms, and another division would give other shares.", "zero_of_the_shifts": "The blank only adds HfO₂ to HfO₂, which should shift nothing, yet its vacuum step lies 0.26 ± 0.05 V from that of the stack with no layer, for an unknown cause. So the zero of these shifts is unsure by about that much, and those from the blank were mostly more negative than the measured ones.", "threshold_shift_of_all_cells_V": {"mean": -0.646, "standard_error": 0.07, "cells": 127, "mean_from_the_stack_with_no_layer": -0.382}, "r2SCAN": {"vacuum_step_hafnia_less_silica_eV": -1.17, "slab_gap_eV": 4.313, "highest_filled_state_shares": {"O": 0.94, "Si": 0.04, "Hf": 0.0, "Ca": 0.01, "Zr": 0.0}, "lowest_empty_state_shares": {"O": 0.4, "Si": 0.0, "Hf": 0.6, "Ca": 0.0, "Zr": 0.0}, "threshold_shift_V": -0.292, "largest_force_left_eV_per_angstrom": 0.08, "dopants": {"Ca": {"effective_coordination_number": 5.1, "oxygen_bond_angstrom": 2.349, "share_of_its_oxygens_on_Si": 0.59, "share_of_its_oxygens_on_Hf": 0.5}, "Zr": {"effective_coordination_number": 4.57, "oxygen_bond_angstrom": 2.061, "share_of_its_oxygens_on_Si": 0.36, "share_of_its_oxygens_on_Hf": 0.64}}, "Si_O_Si_bridges": 41, "oxygens_on_one_Si": 14, "O_O_bonds": 0}, "structure_from_the_learned_potentials": {"cell_angstrom": [10.5, 10.5, 29.0], "elements": "O Si O O O O O O O O O O O Si Si Si O O Si Si O O O O Si Si O Si Si O Si O Si O O O O Si O Si Si O O O Si O O O O O Si O O O O O O O Si O Si O Si O O Si Si Si Si O O O Hf O O Hf Hf O O O O O O O O O O O O Hf O O O Hf O Hf O O O O O O Hf O Hf O O Hf Hf Hf O O Hf O O O Hf Hf O O O O Hf O Hf Hf O Hf O Hf O Hf O O Hf Hf O O O Hf O O O Hf O O O O O Ca Ca Zr O Zr O Ca O O O Ca Ca Ca", "tags": "011001110001000011001101111100011001001110000010100101100001111000110011111211222221112122211112112122211122112122221122112121221122211222111212111111111111111111", "positions_angstrom": [[9.02, 7.674, 6.38], [8.915, 7.869, 12.412], [2.9, 7.107, 11.118], [6.569, 7.898, 8.99], [5.704, 0.952, 8.032], [10.071, 8.875, 12.821], [6.383, 9.71, 13.233], [2.351, 1.436, 10.408], [7.184, 9.766, 6.442], [5.627, 4.313, 5.814], [6.888, 3.154, 7.699], [2.797, 4.317, 10.506], [9.786, 10.264, 6.34], [10.114, 6.482, 6.718], [3.222, 9.884, 6.66], [6.782, 3.162, 6.07], [8.247, 7.727, 13.942], [7.184, 1.017, 19.325], [4.653, 4.762, 7.08], [9.652, 3.538, 6.354], [5.677, 5.921, 10.682], [0.417, 7.204, 10.518], [3.261, 10.345, 8.212], [8.688, 3.39, 13.538], [5.926, 9.765, 14.814], [1.872, 7.775, 10.042], [1.916, 9.402, 10.152], [6.829, 7.073, 14.453], [9.175, 4.836, 8.976], [6.327, 1.685, 5.58], [5.993, 0.391, 6.508], [6.935, 10.197, 10.572], [7.178, 2.957, 13.482], [0.166, 2.249, 6.213], [3.303, 5.57, 6.655], [6.82, 1.638, 12.593], [5.41, 5.811, 8.046], [2.508, 6.942, 7.072], [0.978, 3.674, 15.075], [6.18, 0.247, 11.967], [7.62, 8.961, 9.728], [2.224, 7.022, 8.665], [3.272, 8.268, 6.58], [9.987, 6.098, 8.31], [8.67, 9.215, 6.87], [1.891, 0.118, 6.039], [8.238, 8.117, 10.979], [4.352, 3.371, 7.916], [4.605, 0.426, 11.78], [10.084, 5.055, 5.908], [0.534, 0.724, 6.742], [9.989, 4.609, 10.394], [1.067, 7.062, 6.361], [1.253, 5.335, 12.202], [6.072, 6.791, 13.054], [8.748, 9.251, 8.492], [8.274, 3.358, 5.499], [9.363, 3.619, 7.938], [5.638, 2.512, 8.505], [5.777, 2.672, 10.049], [2.221, 2.772, 14.55], [3.972, 5.307, 12.616], [10.489, 5.888, 11.342], [4.597, 10.316, 5.94], [0.81, 0.624, 8.372], [6.348, 6.304, 9.245], [2.783, 5.523, 11.526], [5.556, 5.523, 12.234], [2.168, 0.381, 9.262], [7.698, 5.417, 9.24], [3.607, 3.602, 15.076], [2.407, 3.601, 17.763], [0.149, 7.84, 17.985], [0.794, 8.617, 19.733], [7.186, 8.783, 19.912], [2.169, 0.763, 23.069], [2.201, 10.094, 19.352], [0.412, 3.834, 19.806], [3.918, 7.162, 23.5], [3.918, 9.969, 23.441], [7.417, 9.971, 23.449], [7.42, 1.912, 23.499], [3.918, 4.72, 23.446], [0.552, 0.86, 19.434], [2.798, 8.673, 17.538], [3.899, 6.001, 19.383], [9.158, 4.766, 21.493], [2.442, 0.793, 17.66], [9.167, 7.487, 21.685], [9.167, 0.765, 23.071], [5.667, 10.014, 21.487], [6.312, 6.303, 18.372], [9.118, 6.637, 18.951], [5.656, 10.194, 19.392], [0.576, 9.302, 16.565], [2.168, 6.014, 23.073], [1.758, 9.183, 14.287], [1.997, 1.35, 15.287], [9.157, 10.015, 21.487], [3.887, 0.838, 19.763], [7.416, 4.722, 23.454], [5.667, 4.766, 21.492], [5.669, 0.764, 23.073], [6.592, 2.892, 15.095], [5.624, 4.757, 19.388], [3.977, 8.756, 19.816], [3.918, 1.91, 23.499], [0.419, 3.35, 21.973], [5.268, 4.493, 15.798], [2.187, 4.816, 19.338], [2.166, 4.762, 21.491], [7.419, 3.873, 19.77], [3.92, 8.6, 21.97], [2.169, 2.235, 21.681], [5.668, 7.487, 21.688], [2.166, 10.01, 21.486], [4.32, 7.481, 18.071], [9.187, 4.677, 19.145], [0.416, 9.969, 23.439], [0.419, 7.162, 23.499], [3.958, 3.51, 19.834], [5.796, 8.835, 17.821], [0.419, 8.599, 21.969], [1.309, 6.15, 18.139], [7.418, 3.355, 21.976], [9.128, 0.383, 19.413], [7.42, 7.163, 23.501], [3.919, 3.351, 21.973], [9.353, 4.105, 17.307], [2.527, 10.005, 15.916], [0.42, 1.91, 23.498], [9.167, 6.016, 23.076], [5.671, 2.237, 21.687], [6.899, 5.674, 15.254], [7.636, 7.867, 18.092], [5.669, 6.015, 23.077], [9.168, 2.239, 21.685], [0.417, 4.72, 23.444], [5.316, 0.964, 17.601], [3.828, 2.138, 18.242], [4.224, 6.063, 16.497], [2.168, 7.484, 21.683], [6.099, 8.201, 15.314], [7.418, 8.604, 21.973], [8.994, 7.638, 16.548], [9.301, 6.262, 12.329], [6.162, 4.117, 12.777], [2.339, 2.418, 12.971], [4.372, 10.134, 15.052], [2.581, 10.389, 12.488], [2.082, 5.392, 16.034], [7.098, 1.659, 16.923], [9.132, 9.254, 18.418], [10.365, 8.38, 14.872], [7.008, 0.161, 15.644], [0.502, 2.288, 17.189], [5.491, 3.586, 17.582], [8.945, 1.365, 17.535], [0.495, 6.606, 15.072], [1.055, 3.033, 11.246], [4.228, 2.67, 11.466], [9.408, 4.854, 15.095]]}, "structure_after_r2SCAN": {"cell_angstrom": [10.5, 10.5, 29.0], "elements": "O Si O O O O O O O O O O O Si Si Si O O Si Si O O O O Si Si O Si Si O Si O Si O O O O Si O Si Si O O O Si O O O O O Si O O O O O O O Si O Si O Si O O Si Si Si Si O O O Hf O O Hf Hf O O O O O O O O O O O O Hf O O O Hf O Hf O O O O O O Hf O Hf O O Hf Hf Hf O O Hf O O O Hf Hf O O O O Hf O Hf Hf O Hf O Hf O Hf O O Hf Hf O O O Hf O O O Hf O O O O O Ca Ca Zr O Zr O Ca O O O Ca Ca Ca", "tags": "011001110001000011001101111100011001001110000010100101100001111000110011111211222221112122211112112122211122112122221122112121221122211222111212111111111111111111", "positions_angstrom": [[9.02, 7.674, 6.38], [9.06, 7.929, 12.336], [2.941, 7.121, 11.113], [6.569, 7.898, 8.99], [5.704, 0.952, 8.032], [10.279, 8.885, 12.695], [6.62, 9.789, 13.148], [2.393, 1.436, 10.397], [7.184, 9.766, 6.442], [5.627, 4.313, 5.814], [6.888, 3.154, 7.699], [2.856, 4.334, 10.495], [9.786, 10.264, 6.34], [10.114, 6.482, 6.718], [3.222, 9.884, 6.66], [6.782, 3.162, 6.07], [8.412, 7.836, 13.86], [7.596, 1.065, 19.074], [4.653, 4.762, 7.08], [9.652, 3.538, 6.354], [5.685, 5.92, 10.678], [0.452, 7.192, 10.497], [3.261, 10.345, 8.212], [8.935, 3.496, 13.242], [6.218, 9.824, 14.741], [1.9, 7.778, 10.043], [1.934, 9.404, 10.142], [7.038, 7.109, 14.37], [9.175, 4.836, 8.976], [6.327, 1.685, 5.58], [5.993, 0.391, 6.508], [7.0, 10.242, 10.497], [7.437, 3.018, 13.338], [0.166, 2.249, 6.213], [3.303, 5.57, 6.655], [7.046, 1.712, 12.455], [5.41, 5.811, 8.046], [2.508, 6.942, 7.072], [1.263, 3.691, 15.006], [6.329, 0.326, 11.908], [7.636, 8.965, 9.705], [2.224, 7.022, 8.665], [3.272, 8.268, 6.58], [9.987, 6.098, 8.31], [8.67, 9.215, 6.87], [1.891, 0.118, 6.039], [8.3, 8.155, 10.949], [4.352, 3.371, 7.916], [4.75, 0.51, 11.801], [10.084, 5.055, 5.908], [0.534, 0.724, 6.742], [10.016, 4.606, 10.375], [1.067, 7.062, 6.361], [1.303, 5.328, 12.176], [6.183, 6.823, 13.025], [8.748, 9.251, 8.492], [8.274, 3.358, 5.499], [9.363, 3.619, 7.938], [5.638, 2.512, 8.505], [5.824, 2.691, 10.038], [2.465, 2.756, 14.456], [4.039, 5.335, 12.614], [10.535, 5.873, 11.317], [4.597, 10.316, 5.94], [0.81, 0.624, 8.372], [6.348, 6.304, 9.245], [2.84, 5.535, 11.518], [5.626, 5.554, 12.237], [2.168, 0.381, 9.262], [7.698, 5.417, 9.24], [3.903, 3.515, 14.928], [2.811, 3.614, 17.584], [0.539, 7.835, 17.842], [1.226, 8.618, 19.561], [7.605, 8.855, 19.735], [2.587, 0.807, 22.882], [2.612, 10.11, 19.178], [0.814, 3.847, 19.614], [4.336, 7.206, 23.314], [4.336, 10.013, 23.255], [7.835, 10.015, 23.262], [7.838, 1.956, 23.313], [4.337, 4.764, 23.26], [0.95, 0.868, 19.261], [3.175, 8.652, 17.357], [4.29, 6.02, 19.171], [9.577, 4.81, 21.306], [2.85, 0.796, 17.49], [9.586, 7.532, 21.499], [9.586, 0.81, 22.885], [6.085, 10.058, 21.301], [6.698, 6.347, 18.217], [9.511, 6.647, 18.774], [6.05, 10.23, 19.212], [0.924, 9.284, 16.422], [2.587, 6.058, 22.887], [2.054, 9.158, 14.139], [2.202, 1.322, 15.149], [9.576, 10.059, 21.3], [4.279, 0.871, 19.603], [7.834, 4.766, 23.268], [6.086, 4.81, 21.305], [6.088, 0.808, 22.886], [6.999, 2.908, 14.974], [6.023, 4.779, 19.199], [4.395, 8.787, 19.622], [4.336, 1.954, 23.312], [0.837, 3.394, 21.787], [5.587, 4.452, 15.595], [2.592, 4.823, 19.148], [2.584, 4.806, 21.304], [7.819, 3.901, 19.597], [4.338, 8.644, 21.784], [2.587, 2.279, 21.495], [6.087, 7.531, 21.501], [2.584, 10.054, 21.299], [4.73, 7.496, 17.87], [9.58, 4.694, 18.98], [0.834, 10.014, 23.252], [0.838, 7.206, 23.312], [4.369, 3.537, 19.654], [6.199, 8.874, 17.665], [0.837, 8.643, 21.782], [1.673, 6.124, 17.952], [7.837, 3.399, 21.789], [9.53, 0.383, 19.228], [7.838, 7.208, 23.315], [4.337, 3.395, 21.786], [9.622, 4.069, 17.157], [2.829, 9.997, 15.766], [0.838, 1.955, 23.311], [9.585, 6.06, 22.89], [6.089, 2.282, 21.5], [7.211, 5.705, 15.136], [8.027, 7.898, 17.933], [6.088, 6.059, 22.89], [9.587, 2.283, 21.498], [0.836, 4.764, 23.258], [5.706, 0.99, 17.445], [4.226, 2.15, 18.071], [4.59, 6.04, 16.301], [2.587, 7.528, 21.497], [6.3, 8.241, 15.222], [7.836, 8.648, 21.786], [9.333, 7.683, 16.381], [9.357, 6.295, 12.291], [6.263, 4.168, 12.827], [2.458, 2.434, 12.874], [4.679, 10.234, 14.978], [2.706, 10.427, 12.391], [2.422, 5.425, 15.842], [7.518, 1.684, 16.817], [9.556, 9.236, 18.291], [10.654, 8.375, 14.738], [7.36, 0.17, 15.536], [0.89, 2.291, 17.083], [5.875, 3.612, 17.398], [9.38, 1.31, 17.33], [0.776, 6.596, 14.906], [1.075, 3.029, 11.242], [4.292, 2.722, 11.463], [9.69, 4.835, 14.958]]}, "run_times": ["melt and quench of 2 cells with the learned potential PET-MAD, 64 runs (162 atoms): 1,955 to 5,903 s each on 4 vCPUs (AMD EPYC, Intel Xeon).", "r²SCAN relaxation, 127 runs (162 atoms): 81 to 926 s each on 16 vCPUs (AMD EPYC, Intel Xeon).", "HSE06 single point, 4 runs (162 atoms): 489 to 983 s each on 16 vCPUs (AMD EPYC, Intel Xeon)."]}